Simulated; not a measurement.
{"formula": "Cr2AlC", "space_group": "R3m", "property": "relaxed structure and formation energy", "method": {"name": "r²SCAN", "program": "dft", "known_error": "On magnetic metals in our tests, it missed measured formation enthalpies by 0.08 eV per atom and volumes by 2% on average. Its competing phases and elements may have used any of our builds. Put on one zero, their energies agreed within 0.13 meV per atom in nine of ten, but about one magnetic run in fifty ended in another state."}, "notes": ["A learned potential took the relaxation's first steps, and DFT finished it. No distortion of lower symmetry was looked for, except any that an order of spins or orbitals brings, so the crystal may be unstable against one.", "The hull is built from a list of measured and predicted phases of these elements, in the same method. Most of those were relaxed by a learned potential and then loosely by DFT, which in a few left the potential's cell as it was.", "In our tests the cohesive energies of 22 transition metals missed by 0.4 eV per atom on average, and a compound carries its elements' errors in proportion.", "The states at the Fermi level are averaged over about 0.1 eV.", "A label such as Cr1 counts that element's sites, in the structure's order.", "r²SCAN puts the magnetic metals Cr, Fe and Co too low in energy beside many of their compounds, so one that has been made can seem unstable, most of all where that element is among its competing phases. In our tests, the formation energies of CoSb, Co₂P, Zr₂Co, HfCo₂, FeGe, FeSi and Cr₃Si lay about 0.1 to 0.2 eV per atom above measured ones, but those of Pt's alloys with Cr or Fe (CrPt₃, FePt, FePt₃ and Fe₃Pt) lay about as far below.", "r²SCAN can give a metal moments that are too large, or that the real one lacks, and can choose the wrong order."], "caution": "Some of these results are doubtful; see the notes after them.", "values": {"formation_energy_eV_per_atom": -0.113, "energy_above_hull_meV_per_atom": 18, "cohesive_energy_eV_per_atom": 4.66, "band_gap_eV": 0.0, "states_at_fermi_level_per_eV_per_atom": 0.42, "unenhanced_sommerfeld_coefficient_mJ_per_K2_per_mol_of_atoms": 1.0, "density_g_per_cm3": 5.28, "volume_Å3_per_atom": 11.25, "magnetic_order": "antiferromagnetic", "kind_of_order_is_decided_in_this_method": true, "net_moment_μB_per_formula_unit": 0.0, "dimensions_of_bonding": 3, "is_polar": true, "nearest_neighbours_Å": {"Cr–C": 1.97, "Cr–Al": 2.67}, "neighbours": {"Cr1": "3 C at 1.97 Å, 3 Al at 2.67 Å and 9 Cr (3 at 2.74 and 6 at 2.85 Å)", "Cr2": "3 C at 1.98 Å, 3 Al at 2.68 Å and 9 Cr (3 at 2.74 and 6 at 2.85 Å)", "Al": "6 Cr (3 at 2.67 and 3 at 2.68 Å) and 6 Al at 2.85 Å", "C": "6 Cr (3 at 1.97 and 3 at 1.98 Å) [CCr₆ octahedron]"}, "lowest_mixture_of_other_formulas": [{"formula": "Cr4Al", "space_group": "I4/m", "share_of_atoms": 0.417, "formation_energy_eV_per_atom": -0.113, "structure_is_from": "Alexandria"}, {"formula": "CrAl", "space_group": "Pm-3m", "share_of_atoms": 0.333, "formation_energy_eV_per_atom": -0.232, "structure_is_by_analogy": true}, {"formula": "C", "share_of_atoms": 0.25}], "energy_above_that_mixture_meV_per_atom": 11}, "measured": ["Measured on Cr2AlC (Cr2AlC type, P63/mmc): Sommerfeld coefficient 4.287 mJ/(K²·mol of atoms) (specific heat).", "Measured on Cr2AlC (P63/mmc): Sommerfeld coefficient 4.29 mJ/(K² mol of atoms) (on a polycrystal).", "Measured on Cr2AlC (MAX phase): band gap 0 eV (metallic, no gap).", "Measured on Cr2AlC (MAX phase, P63/mmc): band gap 0 eV (a metal, no gap).", "Measured on Cr2AlC (P63/mmc): density 5.1 g/cm³.", "Measured on Cr2AlC (211 MAX phase, P63/mmc): density 5.24 g/cm³."], "structure": {"cell": {"a": 2.847, "c": 19.235}, "sites": [["Cr", "3a", 0, 0, 0], ["Cr", "3a", 0, 0, 0.2192], ["Al", "3a", 0, 0, 0.4424], ["C", "3a", 0, 0, 0.6099]], "relaxed_in": "r²SCAN", "before_relaxation": {"source": "a calculated one from the Alexandria database", "space_group": "R3m", "cell": {"a": 2.842, "c": 19.096}, "sites": [["Cr", "3a", 0, 0, 0], ["Cr", "3a", 0, 0, 0.2206], ["Al", "3a", 0, 0, 0.4428], ["C", "3a", 0, 0, 0.6103]]}}, "notes_on_the_results": {"notes": ["Through its 3 C, each Cr shares edges with 3 Cr, and corners with 9 Cr (Cr–C–Cr 92 to 180°). That count leaves out Al.", "The formation energy is relative to antiferromagnetic bcc Cr, fcc Al and graphite.", "The crystal lies 18 meV per atom above another structure of this formula, one from the Materials Project in space group P6_3/mmc. That structure has a formation energy of −0.131 eV per atom and 11.3 Å³ per atom, and is listed with 8 atoms in its primitive cell. On its own mesh of k-points, that structure's gap is zero in r²SCAN. The Materials Project or the COD lists a sample in that space group.", "In its magnetic order, a distortion strains the crystal by up to 0.8% and shifts atoms by up to 0.03 Å, which is averaged out in the structure that is given."]}, "run_times": {"relaxation_and_ground_state": ["The learned potential PET-OMat, first guess at the structure, which DFT may not use (4 atoms): 8 s on 4 vCPUs (AMD EPYC).", "r²SCAN single point, 9 runs: from 6 s (4 atoms, 256 k-points, spin-polarised) to 10 s (8 atoms, 512 k-points, spin-polarised, light settings) on 4 vCPUs (AMD EPYC), summing to 72 s.", "r²SCAN single point, 7 runs (8 atoms, spin-polarised): from 7 s (484 k-points, light settings) to 16 s (968 k-points) on 16 vCPUs (AMD EPYC), summing to 69 s.", "r²SCAN relaxation, 3 runs (4 atoms, spin-polarised): from 20 s (1,024 k-points, 8 steps) to 34 s (800 k-points, 9 steps) on 4 vCPUs (AMD EPYC), summing to 75 s.", "r²SCAN relaxation, 5 runs (spin-polarised): from 16 s (4 atoms, 6,125 k-points, 4 steps) to 23 s (4 atoms, 6,125 k-points, 6 steps) on 16 vCPUs (AMD EPYC), summing to 93 s.", "r²SCAN single point, 3 runs (spin-polarised): from 7 s (4 atoms, 256 k-points) to 2.6 min (8 atoms, 484 k-points, light settings) on 4 vCPUs (AMD EPYC), summing to 3.1 min.", "r²SCAN single point, 3 runs (spin-polarised, light settings): from 13 s (8 atoms, 484 k-points) to 64 s (16 atoms, 288 k-points) on 16 vCPUs (AMD EPYC), summing to 97 s.", "r²SCAN relaxation (8 atoms, 392 k-points, spin-polarised, 16 steps): 7.0 min on 16 vCPUs (AMD EPYC).", "r²SCAN single point with band energies (8 atoms, 968 k-points, bands at 597 k-points, spin-polarised): 24 s on 16 vCPUs (AMD EPYC).", "Together these used 3.5 vCPU-hours."]}}